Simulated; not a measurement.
{"defect": "a dangling bond on Si, backed by three Si", "passivant": "Cl", "place": "0.6 Å into the Si from interface 2, the lower (001) face of Si under Al₂O₃", "stack": "Al₂O₃ on Si(001)", "series": ["one dangling bond's passivants (at H126, a dangling bond on Si, backed by three Si) in a stack of Al₂O₃ on Si(001), by the passivant", "Cl on the dangling bonds in a stack of Al₂O₃ on Si(001)"], "model": "The clean cell has 255 atoms and is 10.9 × 10.9 Å in the plane. It repeats 17 Å of Si and 15 Å of amorphous Al₂O₃, with no vacuum. The cell is a periodic stack of 17 Å of Si(001), at its own r²SCAN lattice in the plane, and 15 Å of amorphous Al₂O₃, of about 3.2 g/cm³. The channel's two faces have 24 Si–O and 4 Si–H bonds, and 2 Si–Si between their own atoms. The film has just enough oxygen to close every shell. The learned potentials NEP89 and PET-MAD melted the film and cooled it over about 110 ps, with restraints that kept the faces' chosen bonds, the layers and a small dipole, and kept it from crystallising. It was chosen from several such quenches for a clean gap and a weak field in the channel, in r²SCAN. r²SCAN made and undid 12 defects in it, to let it settle, and relaxed its atoms and its period. A real interface has many local structures, and this is only one model. The disorder of so small a cell leaves a built-in field of about 0.7 V/nm in the film, in HSE06, which shifts its levels with depth.", "method": "Plane-wave PAW DFT in our DFT code, with waves that fade out about a cutoff of 510 eV and end at 561, the one k-point (¼, ¼, ¼) and 0.01 eV of Gaussian smearing. The meta-GGA r²SCAN and the screened hybrid HSE06 each relaxed all the atoms, at a fixed lattice. The learned potential PET-MAD, which knows no charge, relaxed 11 starts of the bare defect and 40 with the passivant, and proposed their forms. Rough neutral single points, and then the relaxed states' orbitals, suggested which charges could be stable with the Fermi level between about -1.6 and 2.0 eV on HSE06's scale below. No charge past ±4 was tried, nor past ±2 in a cell that differs from the clean one only by an O atom or an added H. r²SCAN relaxed the likeliest forms, and any that were built by rule, with the charge +1, 0 or −1 when bare and 0 with the passivant. In each charge that the passivated one held, it also relaxed any new form among the lowest two that another learned potential found from those forms and 32 or more distortions. For the passivated defect that search had two rounds, whose starts and forms are counted together, repeats included. The second had more and other distortions, and handed up to twice as many forms to r²SCAN. HSE06 relaxed the lowest of them, and further starts. Each charge's lowest state was then solved again with a free spin and a search for lower electronic states. A charge counts only if it stays at the defect, and its periodic images are removed by this study's own solution of Komsa and Pasquarello's model for layered dielectrics. The single points are only of the charges that HSE06 holds. So small a cell can't show a shallow level. A layer's band edges are calculated apart, in the same functional on a k-mesh, and lined up by the potential at its inner atoms. They are the bulk material's, and lack a thin layer's confinement, though a monolayer's are those of the lone sheet. A crystal's have r²SCAN's shift from spin–orbit coupling, which nothing else has, and a glass's lie in the tails of its bands. No energy has vibrations or temperature.", "known_errors": "Against 10 measured activation energies of H₂'s reaction with dangling bonds and of the H's loss, with zero-point terms, HSE06 was 0.35 eV off on average (16% of their size). That missed our marks, but beat predicting no change between like cases. The others' mean misses were: HISS 0.36 eV (17%), r²SCAN 0.39 eV (18%). At the Si and Ge of a channel, its barriers counted from H₂ in the gas were on average 0.33 eV too low (21%), and its energies to free an H atom 0.48 eV too high (18%). Some of the measured barriers count from H₂ dissolved in the oxide, which could move that first error by 0.1 eV (6%) either way. Those are all in Si, SiGe, SiC or SiO₂, and no other material's, passivant's or step's energy was checked. r²SCAN's anharmonic X–H stretches were on average 2.6% from 12 measured ones, some of them on free surfaces. That failed our check, as it did no better between like cases than predicting no change. Against 10 measured levels of dangling bonds at Si and SiC under SiO₂, HSE06 was 0.58 eV off on average (28% of the gap). That failed our check, as it did no better between like cases than predicting no change. On Si its +1/0 levels were on average 0.31 eV too low (28%), and its 0/−1 levels 0.13 eV too high (12%). On SiC those of a C adatom over a second-layer C, which may not be the measured centre, were 2.01 eV too high (62%). Against 46 measured levels of main-group defects in bulk crystals, placed in the middle of such stacks' channels, HSE06 gave a value for 43, and was 0.13 eV off on average (7% of the gap). That missed our marks, but beat predicting no change between like cases. Against 24 measured levels of transition metals placed likewise, HSE06 was 0.18 eV off on average (13% of the gap). That passed our check. Against 9 measured levels in insulators, which are less surely assigned, HSE06 gave a value for 7, and was 0.54 eV off on average (8% of the insulator's calculated gap), mostly too low. That missed our marks, but beat predicting no change between like cases. Against 36 measured valence offsets at insulators, HSE06 was 0.73 eV off on average (36% of their size), mostly too low. That missed our marks, but beat predicting no change between like cases. HSE06's isotropic hyperfine couplings were a median of 22% from 9 measured ones. That missed our marks, but beat predicting no change between like cases. This stack's HSE06 barrier for holes from Si into amorphous Al₂O₃, as a mean over its interfaces, is 0.44 eV (14%) under the median of 4 laboratories' measurements, which span 0.8 eV. This stack's HSE06 barrier for electrons from the valence edge of Si into amorphous Al₂O₃, as a mean over its interfaces, is 0.74 eV (22%) under the median of 2 laboratories' measurements. A 4×4 k-mesh moved r²SCAN's formation energies of seven defects by up to 0.03 eV (about 1%) in a stack on Si that is 12 Å wide, and a Si vacancy's by 0.18 eV (about 5%) in one of 11 Å. The search for forms had one round unless the method says two, and it can miss a lower one, above all in a glass. After one round, a harder search put some charge over 0.1 eV lower in r²SCAN in 18 of 70 random defects, by 0.55 eV on average (19% of those formation energies) and up to 1.3. After two, a third round did so in 8 of 50 others, by 0.47 eV on average (23% of those formation energies) and up to 1.0. A state with fewer than two unpaired electrons had our DFT code's light search for lower electronic states, and its standard one lowered none of 180 such states. In 139 defects, VASP's r²SCAN levels on the same structures differed by 0.02 eV on average (0.8% of the first layer's HSE06 gap). In 73 cases drawn at random, a wider search from another seed found a passivated form over 0.1 eV lower in r²SCAN for 21, by up to 3.44 eV (74% of its binding energy). In 69 cases, VASP's r²SCAN binding energy on the same structures differed by 0.03 eV on average (0.5%).", "notes": ["The stack was built round an H atom at this site, so a larger passivant may have less room than one that was there as the insulator grew.", "In each charge the search preferred forms in which the passivant stays as a cap on that atom. One with other bonds can be lower.", "With the passivant: No other charge was run, as no form had an orbital at the defect that could take one in that range. This cell can't show a shallow level.", "With the passivant: The defect may have further levels in its own layer's wider gap, since a charge whose orbital lies in the bands of Si can't be kept on it here."], "conventions": "Edges, levels and orbitals count from each functional's own valence edge of Si, where that layer comes nearest to the bare defect. A built-in field makes that edge vary with depth, which moves any energy that changes the charge. A binding energy is what it takes to remove the passivant, and a reaction energy is negative where passivation gives energy off. An energy at an edge or at mid-gap has the Fermi level there in Si, and each defect in its lowest held charge. Atoms keep their numbers in the clean stack, added ones follow those, and z runs across the layers. Each near atom is at its periodic image nearest the defect, so a bond may cross the cell's edge. An IAO charge is an atom's charge in our DFT code's intrinsic atomic orbitals.", "band_edges_eV": {"HSE06": {"Si": {"valence": 0.0, "conduction": 1.13}, "amorphous Al₂O₃": {"valence": -3.43, "conduction": 2.01}}, "HISS": {"Si": {"valence": 0.0, "conduction": 1.41}, "amorphous Al₂O₃": {"valence": -3.88, "conduction": 2.63}}, "TASK": {"Si": {"valence": 0.0, "conduction": 1.0}, "amorphous Al₂O₃": {"valence": -3.11, "conduction": 3.01}}, "r²SCAN": {"Si": {"valence": 0.0, "conduction": 0.76}, "amorphous Al₂O₃": {"valence": -2.83, "conduction": 1.54}}, "G₀W₀ from HSE06, in the bulk crystal, on HSE06's scale, with no like correction to the defect's levels": {"known_error": "G₀W₀'s edges aren't shown to be better than the hybrids'. It has no vertex terms or vibrations, its gap of Si is 1.41 eV, or 26% over the 1.12 measured at room temperature, and a start from r²SCAN made seven crystals' gaps 6 to 15% narrower.", "Si": {"valence": -0.55, "conduction": 0.86}}}, "binding_energy_eV": {"against a free Cl atom": {"with both in charge 0": {"HSE06": 4.04, "HISS": 4.08, "r²SCAN": 4.2}, "at the valence edge": {"HSE06": 4.02, "HISS": 3.96, "r²SCAN": 4.2}, "at mid-gap": {"HSE06": 4.04, "HISS": 4.08, "r²SCAN": 4.2}, "at the conduction edge": {"HSE06": 3.67, "HISS": 3.78, "r²SCAN": 3.94}}}, "reaction_energy_at_mid-gap_eV": {"exchanging atoms with Cl₂ molecules": {"HSE06": -2.73, "HISS": -2.88, "r²SCAN": -2.91}, "from HCl, giving off 1/2 H₂": {"HSE06": -1.75, "HISS": -1.86, "r²SCAN": -1.94}}, "effect on the gap of Si": {"bare, it has a deep level in the gap; with the passivant, it is neutral across the gap": ["HSE06", "HISS", "r²SCAN"]}, "lowest_held_charges_as_the_Fermi_level_rises_through_that_gap": {"bare": {"HSE06": ["+1", "0", "−1"], "HISS": ["+1", "0", "−1"], "TASK": ["0", "−1"], "r²SCAN": ["0", "−1"]}, "passivated": {"HSE06": ["0"], "HISS": ["0"], "r²SCAN": ["0"]}}, "charge_transition_levels_eV": {"bare": {"+1/0": {"HSE06": 0.02, "HISS": 0.13, "TASK": -0.4, "r²SCAN": -0.25}, "0/−1": {"HSE06": 0.76, "HISS": 1.11, "TASK": 0.39, "r²SCAN": 0.5}}, "passivated": "No deep level was found."}, "agreement_of_the_functionals": {"spread_of_the_binding_energy_at_mid-gap": "0.16 eV, or 4% of HSE06's binding energy", "all_give_the_reaction_with_the_elements_one_sign": true, "all_give_one_effect_on_the_gap": true}, "bare_at_mid-gap_in_HSE06": [{"charge": "0", "net_spin_moment_mu_B": 1, "atoms": [{"atom": "Si8", "bonds_angstrom": {"Si16": 2.33, "Si15": 2.331, "Si5": 2.393}, "bond_angles_degrees": [107.6, 109.2, 111.8], "iao_charge": -0.06, "iao_charge_in_the_clean_stack": 0.07}], "largest_move_of_a_host_atom_angstrom": {"within 5 Å": 0.07, "beyond": 0.01}, "hirshfeld_spins": {"Si8": 0.58}, "hyperfine_couplings_MHz": [{"atom": "Si8", "isotope": "Si-29", "isotropic": -276.8, "principal_values": [-412.9, -209.4, -208.2]}, {"atom": "Si23", "isotope": "Si-29", "isotropic": -39.3, "principal_values": [-46.4, -36.4, -35.0]}, {"atom": "Si22", "isotope": "Si-29", "isotropic": -29.9, "principal_values": [-35.8, -27.5, -26.3]}, {"atom": "Si5", "isotope": "Si-29", "isotropic": -10.9, "principal_values": [-19.5, -7.1, -6.2]}], "localised_orbitals": [{"eV": -0.3, "spin": "up", "filling": 1.0, "share_on_the_near_atoms": 0.58, "largest_shares": {"Si8": 0.27, "Si15": 0.05, "Si23": 0.04, "Si16": 0.04}}, {"eV": 1.17, "spin": "down", "filling": 0.0, "share_on_the_near_atoms": 0.7, "largest_shares": {"Si8": 0.39}}], "included_correction_for_periodic_images_eV": 0.0}], "passivated_in_HSE06": [{"charge": "0", "net_spin_moment_mu_B": 0, "atoms": [{"atom": "Cl256", "bonds_angstrom": {"Si8": 2.087}, "iao_charge": -0.23}, {"atom": "Si8", "bonds_angstrom": {"Cl256": 2.087, "Si15": 2.335, "Si16": 2.344, "Si5": 2.398}, "bond_angles_degrees": [103.2, 108.7, 109.5, 110.8, 111.9, 112.3], "iao_charge": 0.27, "iao_charge_in_the_clean_stack": 0.07}], "new_bonds_angstrom": {"Si8–Cl256": 2.09}, "largest_move_of_a_host_atom_angstrom": {"within 5 Å": 0.13, "beyond": 0.04}, "included_correction_for_periodic_images_eV": 0.0, "near_atoms_angstrom": {"Cl256": [0.23, -0.24, -0.99], "Si8": [-0.23, 0.24, 0.99], "Si5": [-1.94, 1.91, 0.76], "Si15": [-1.12, -1.6, 2.11], "Si16": [1.6, 1.16, 2.13], "O123": [-2.24, 2.05, -0.82], "O121": [2.38, -2.88, -0.53], "O203": [3.57, -0.28, -1.85], "O215": [-0.85, 2.0, -3.47], "O184": [1.57, -2.03, -3.24], "O246": [-0.65, -0.6, -4.06], "Al136": [-0.28, -2.29, -3.54], "Al150": [2.75, -0.75, -3.24], "Si23": [-2.37, -0.28, 3.63], "Si13": [-1.03, 3.69, 2.08], "O223": [2.04, 0.84, -3.77], "O222": [0.07, -3.64, -2.41], "Si22": [0.3, 2.48, 3.58], "Al218": [0.33, 0.88, -4.35]}}], "run_times": ["r²SCAN relaxation in our DFT code, 9 runs (254 to 255 atoms): 63 to 378 s each on 16 vCPUs (AMD EPYC, Intel Xeon).", "search of the defect's forms with the learned potential PET-MAD, 3 runs (254 to 255 atoms): 202 to 336 s each on 16 vCPUs (AMD EPYC, Intel Xeon).", "r²SCAN single point with a search for lower states in our DFT code, 4 runs (254 to 255 atoms): 94 to 276 s each on 16 vCPUs (AMD EPYC).", "r²SCAN rough single points on the proposed forms in our DFT code, 3 runs (254 to 255 atoms): 80 to 253 s each on 16 vCPUs (AMD EPYC 9755, Intel Xeon).", "HSE06 relaxation in our DFT code (255 atoms): 289 s on 16 vCPUs (AMD EPYC).", "HSE06 single point with a search for lower states in our DFT code (255 atoms): 433 s on 32 vCPUs (AMD EPYC).", "HSE06 relaxation in our DFT code, 3 runs (254 atoms): 16 to 19 s each on one H200.", "HSE06 single point with a search for lower states in our DFT code, 3 runs (254 atoms): 31 to 41 s each on one H200.", "HISS single point with a search for lower states in our DFT code, 3 runs (254 atoms): 46 to 63 s each on one H200.", "HISS single point with a search for lower states in our DFT code (255 atoms): 512 s on 32 vCPUs (AMD EPYC).", "TASK single point with a search for lower states in our DFT code, 4 runs (254 to 255 atoms): 87 to 277 s each on 16 vCPUs (AMD EPYC, Intel Xeon).", "r²SCAN relaxation in our DFT code, 2 runs (255 atoms): 10 to 11 s each on one H100.", "relaxations with a learned potential, and not DFT, 2 runs (255 atoms): 5 to 6 s each on one shared H100.", "r²SCAN single point with a search for lower states in our DFT code (255 atoms): 11 s on one H100.", "HSE06 relaxation in our DFT code (255 atoms): 17 s on one H100.", "HSE06 single point with a search for lower states in our DFT code (255 atoms): 36 s on one H100.", "HISS single point with a search for lower states in our DFT code (255 atoms): 48 s on one H100."]}